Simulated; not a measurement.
{"step": "CH3C(CH3)O* → CH3CCH3* + O*", "face": "W(110)", "about": "Part of a network of reactions for the thermal atomic layer deposition of W on itself. The slab was cut from the crystal at rev-vdW-DF2's lattice (a = 3.172 Å), and is 6.7 Å thick, with its lowest 50% of atoms held. In rev-vdW-DF2's tests of this slab with Cl, CO and an adatom, a finer k-mesh than the energies' moved an energy of adsorption by up to 0.04 eV (2.1%), a wider cell (where the site was the same) by 0.010 eV (0.5%), and more held layers by 0.02 eV (0.8%), where the percentages are of those energies' mean size.", "method": "Plane-wave PAW DFT in our DFT code. rev-vdW-DF2 made the structures and vibrations, from starts that learned potentials proposed, and r²SCAN+rVV10, optB88-vdW and RPBE are single points on those structures. optB88-vdW is close kin to rev-vdW-DF2, so their agreement shows little, and RPBE has no dispersion, so it binds large fragments too weakly. A star marks what is adsorbed. Each fragment is alone in its cell on a clean face, where a film that grows is crowded and rough. Energies are electronic, with no zero-point energy unless they say so. The slab is W64, with its lowest 32 atoms held, in a cell of 1.14 nm² by 25 Å, with a dipole correction. Its k-mesh is 3×3 for structures and 3×3 for energies, which are extrapolated from a Gaussian smearing of 0.2 eV. Each energy had a search for lower electronic states. rev-vdW-DF2's also tested for a magnet, and the other methods have spin only where it found one. Wavenumbers are with the slab held still, so by the reduced mass the stretch of a bond to one of its atoms is too low, by up to about half where that atom is much the lighter. Reactants and products are each at their lowest found, and apart, from runs that aren't among those timed here. Free molecules and solids were relaxed in rev-vdW-DF2 too, in cells and meshes of their own, and each method has one cutoff for them and the slab. Atoms count as bonded within 1.22 times the sum of their covalent radii plus 0.1 Å, and hollows of different stacking aren't told apart.", "search": "The learned potential PET-MAD began 18 scans and 40 guesses with the bonds half made, and refined the lowest, which it also tried at 24 other places. Another learned potential climbed from 32 copies of the lowest tops. DFT tried 2 of the lowest paths, and a lower one may exist. Moves between sites and conformers are taken to be faster than the step. One calculator jumped between all these structures, which is the likely cause of any warning on its trajectory's energy.", "known_errors": ["Against 15 barriers of small molecules on Ru, Rh, Ir and NiAl, derived from measurements (three are those of functionals that match molecular beams, one of them RPBE), the mean absolute error was 0.41 eV (46% of the mean size) in rev-vdW-DF2, 0.50 (55%) in r²SCAN+rVV10, 0.35 (39%) in optB88-vdW and 0.16 (18%) in RPBE. On average rev-vdW-DF2 put the 7 from the gas 0.56 eV (77%) too low, the 5 splittings on the surface 0.29 eV (31%) too low and the 3 recombinations 0.28 eV (22%) too high. In rev-vdW-DF2, 29 differences between them of over 0.2 eV (0.87 on average) were 58% off, and 86% had the right sign. So rev-vdW-DF2 missed our pass mark (0.2 eV and 25%, with differences under 50% off and 85% right in sign). RPBE met it. Trends between faces are barely tested. No measured case had a halogen, a precursor or a large ligand, or was on Mo or a silicide.", "A random 162 steps were searched again on PET-MAD alone, about three times as hard and from another seed. In rev-vdW-DF2 its top was over 0.1 eV lower (about 14% of a typical barrier) in 24, and that much higher in 11. Only 10 of the lower ones were converged saddles that lead to the products, and those were at most 0.5 eV lower.", "As a test of the program alone, VASP made r²SCAN+rVV10 single points on the same structures for 1099 steps of smaller fragments without spin. Its barriers differed from our DFT code's by a mean 0.004 eV (0.6% of their mean size), and by at most 0.03."], "outcome": "The top is a saddle that was converged on DFT's forces, with a negative curvature along its mode. DFT relaxations from its two sides gave the structures before and after it. Those could stop at 0.05 eV/Å, so either may be a shelf and no true minimum.", "top_above_the_reactants_eV": {"rev-vdW-DF2": 0.21, "r²SCAN+rVV10": 0.21, "optB88-vdW": 0.18, "RPBE": 0.19, "range": "0.03 eV, 15% of their mean size (0.03 eV without RPBE)"}, "top_above_the_free_molecule_eV": {"rev-vdW-DF2": -1.75, "r²SCAN+rVV10": -2.04, "optB88-vdW": -1.78, "RPBE": -0.54, "range": "1.50 eV, 98% of their mean size (0.29 eV without RPBE)", "signs": "agree"}, "reaction_energy_eV": {"rev-vdW-DF2": -1.27, "r²SCAN+rVV10": -1.5, "optB88-vdW": -1.11, "RPBE": -1.09, "range": "0.41 eV, 33% of their mean size (0.39 eV without RPBE)", "signs": "agree"}, "rates": {"about": "By transition-state theory, at kT/h over the highest in free energy of the top and the two sides, with no tunnelling, diffusion or count of equivalent paths. Where two fragments meet, a constant is per site, and is to be multiplied by both coverages. The adsorbate's atoms vibrate harmonically on a rigid slab, with imaginary modes and those under 50 cm⁻¹ raised to that, which understates the entropy of what is loosely bound.", "°C": [200, 300, 400], "forward": {"rev-vdW-DF2_zero_point_change_to_the_top_eV": -0.06, "rev-vdW-DF2_prefactor_over_the_top_at_300_°C_per_s": "1.1e+13", "log10_rate_constant_per_s": {"rev-vdW-DF2": [11.4, 11.7, 12.0], "r²SCAN+rVV10": [11.3, 11.7, 11.9], "optB88-vdW": [11.6, 11.9, 12.1], "RPBE": [11.6, 11.9, 12.1], "range": [0.3, 0.2, 0.2], "range_without_RPBE": [0.3, 0.2, 0.2]}}, "backward": {"rev-vdW-DF2_zero_point_change_to_the_top_eV": 0.06, "rev-vdW-DF2_prefactor_over_the_top_at_300_°C_per_s": "4.0e+13", "log10_rate_constant_per_s": {"rev-vdW-DF2": [-2.8, 0.1, 2.1], "r²SCAN+rVV10": [-5.3, -2.0, 0.4], "optB88-vdW": [-0.9, 1.7, 3.5], "RPBE": [-0.7, 1.8, 3.6], "range": [4.6, 3.8, 3.2], "range_without_RPBE": [4.4, 3.7, 3.1]}}, "from_the_gas": {"about": "Of an ideal gas that is trapped at every collision, and then either leaves or takes this step, on 15 sites a nm².", "collisions_per_site_and_s_at_10_Pa": [11000.0, 9600.0, 8900.0], "log10_chance_per_collision": {"rev-vdW-DF2": [0.0, 0.0, 0.0], "r²SCAN+rVV10": [0.0, 0.0, 0.0], "optB88-vdW": [0.0, 0.0, 0.0], "RPBE": [-0.1, -0.4, -1.0], "range": [0.1, 0.4, 1.0], "range_without_RPBE": [0.0, 0.0, 0.0]}}}, "in_rev-vdW-DF2": {"apart": {"CH3C(CH3)O*": "C to 1 W; O to 3 W", "CH3CCH3*": "C to 1 W (×2); H to 1 W (×2); C to 3 W", "O*": "O to 3 W"}, "along_the_path": {"before": {"eV_against_the_top_on_the_structures_mesh": -0.21, "parting_C5–O10_Å": 1.51, "bonded": "C to 1 W; O to 3 W"}, "top": {"eV_against_the_top_on_the_structures_mesh": 0.0, "parting_C5–O10_Å": 1.98, "bonded": "C to 1 W; O to 3 W"}, "after": {"eV_against_the_top_on_the_structures_mesh": -1.28, "parting_C5–O10_Å": 3.04, "bonded": "C to 1 W (×2); H to 1 W (×2); C to 3 W; O to 3 W"}}, "at_the_top": {"bonds_to_the_slab_Å": {"C5–W(s)": [2.13], "O10–W(s)": [2.04, 2.08, 2.29]}, "own_bonds_Å": {"C1–C5": 1.49, "C5–C6": 1.49}, "bader_charge_e": -1.08, "bader_charges_e": {"C1": 0.01, "C5": -0.18, "C6": 0.02, "O10": -1.04}, "work_function_eV": {"clean": 5.02, "with_it": 4.3}, "d_band_centre_of_the_bonded_atoms_when_clean_eV": 0.0, "largest_move_of_a_slab_atom_Å": 0.15, "wavenumbers_cm-1": "207i 77 134 147 177 194 241 277 282 409 475 513 827 875 960 983 1133 1150 1298 1321 1355 1386 1408 1431 2734 2889 2923 2952 2968 2979", "structure_Å": "C1 0.00 0.00 3.17; H2 0.24 0.60 4.07; H3 -0.29 -1.02 3.50; H4 -0.88 0.43 2.66; C5 1.16 -0.15 2.25; C6 2.48 -0.19 2.94; H7 3.36 0.01 2.28; H8 2.54 0.51 3.79; H9 2.63 -1.22 3.32; O10 1.25 1.61 1.35; W(s) 0.87 -0.30 0.15; W(s) -0.11 2.37 0.03; W(s) 2.71 2.30 0.05"}}, "notes": ["No barrier was sought between the gas and its adsorbed state."], "run_times": ["a search for a fragment's poses with the learned potential PET-MAD (74 atoms): 333 s on 16 vCPUs (AMD EPYC).", "a search for a step's saddles with the learned potential PET-MAD (74 atoms): 521 s on 16 vCPUs (AMD EPYC).", "rev-vdW-DF2 search for a saddle and its ends in our DFT code, with the learned potential PET-MAD choosing the steps (74 atoms): 1,102 s on 16 vCPUs (AMD EPYC).", "rev-vdW-DF2 relaxation of a slab in our DFT code (64 atoms): 78 s on 16 vCPUs (Intel Xeon).", "rev-vdW-DF2 single point on a slab in our DFT code, with a search for lower electronic states, 3 runs (64 to 74 atoms): 122 to 600 s each on 16 vCPUs (AMD EPYC, Intel Xeon).", "r²SCAN+rVV10 single point on a slab in our DFT code, with a search for lower electronic states, 2 runs (64 to 74 atoms): 151 to 274 s each on 16 vCPUs (AMD EPYC, Intel Xeon).", "optB88-vdW single point on a slab in our DFT code, with a search for lower electronic states, 2 runs (64 to 74 atoms): 45 to 212 s each on 16 vCPUs (AMD EPYC, Intel Xeon).", "RPBE single point on a slab in our DFT code, with a search for lower electronic states, 2 runs (64 to 74 atoms): 29 to 89 s each on 16 vCPUs (AMD EPYC, Intel Xeon).", "searches for saddles and their ends with a learned potential, and not DFT (74 atoms): 17 s on one shared H100.", "rev-vdW-DF2 force constants of an adsorbate by finite differences in our DFT code, 2 runs (74 atoms): 799 to 947 s each on 16 vCPUs (AMD EPYC)."]}